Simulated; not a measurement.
{"formula": "ZnO2", "space_group": "Pa-3", "property": "point defect", "of": {"defect": "C on O's site"}, "method": {"name": "HSE06 supercell at one k-point, with the atoms held where r²SCAN left them after a search in PBEsol, and corrected for its size", "program": "VASP 6.6.1, with our DFT code for the band gap and the permittivities, and pydefect 0.10.1 for the correction", "known_error": "Only two deep acceptors' levels were checked, which were 0.06 and 0.13 eV deeper than measured."}, "notes": ["Charges from 0 to −2 were calculated, in a supercell of 96 atoms whose images lie 9.7 Å apart. There, at one mean-value k-point, away from Γ, VASP relaxed ten defect structures with PBEsol, and then, with r²SCAN, the best at each charge that the defect held. A relaxation stops, often at its first step in the second functional, once it is predicted to gain under 4 meV more in the first or 8 meV in the second, and that gain is counted. One that runs out of steps may have up to 50 meV left. The size correction (after Kumagai and Oba) uses a static permittivity of 9.9.", "Only the nearest neighbours are listed, so longer bonds may be left out.", "The remaining notes are on the crystal's structure and ground state.", "The gap in r²SCAN is typically 20 to 30% too narrow, by our tests."], "caution": "Some of these results are doubtful; see the notes after them.", "structure": {"cell": {"a": 4.873}, "sites": [["Zn", "4a", 0, 0, 0], ["O", "8c", 0.4122, 0.4122, 0.4122]], "relaxed_in": "r²SCAN", "starting_structure": "a calculated one from the Materials Project"}, "values": {"host_band_gap_eV": 4.47, "stable_charges": null, "transition_levels": [{"charges": "0/-2", "above_valence_band_eV": null, "below_conduction_band_eV": null}]}, "ground_state": {"method": "r²SCAN", "program": "our DFT code", "energy_above_hull_meV_per_atom": 213, "magnetic_order": "none"}, "notes_on_the_results": {"notes": ["VASP then ran HSE06 on two of the defect's structures and on the perfect cell, with the atoms held. Those are the states that were stable in r²SCAN or might become so, and the hybrid hasn't tested any other charge. The valence-band top is the perfect cell's highest level, moved by r²SCAN's step from its k-point to the true top, and the gap of 4.5 eV is HSE06's by our DFT code.", "The study in r²SCAN has these doubts. At a charge of −2, but for the move of the conduction-band bottom to HSE06's, electrons are bound hardly more deeply than in the perfect crystal, if at all, and may lie on the host. So that charge isn't counted. Whether a charge more positive than −1 is stable isn't known, since that turns on an energy that this method can't give. Whether a charge more negative than −1 is stable isn't known, since that turns on an energy that this method can't give. The hybrid ran only on its structures, so a level beside a charge of −2 isn't settled here either.", "As the Fermi level rises through the gap, the defect's charge seems to go from 0 to −2. (0/−2) isn't settled: at a charge of −1, the search for a trapped hole found only one that has at most a quarter of its orbital on any one atom, and whose depth this method can't give. Such a carrier can still be a small polaron that one atom shares with its neighbours. By r²SCAN or r²SCAN+rVV10, with the self-interaction taken out, most that we examined had over two thirds of their orbital on seven atoms. Whatever that state's energy, the charges 0 and −2 cross 1.71 eV above the valence-band top and 2.76 eV below the conduction-band bottom. The charge of 0 may not be stable at all, since the state at a charge of −1 may lie lower. No positive state was found to be stable in the gap.", "Counting from the valence-band top, the study from r²SCAN's energies, in the same gap, has (0/−2) unsettled at 1.66 eV. Not all of that study's levels are settled.", "At a charge of −2, it has 3 O at 1.40 to 1.44 Å, where O had 1 O at 1.48 Å, and lies 0.6 Å off the site, and one O atom has moved 1.9 Å towards the defect's site. At a charge of 0, it has 2 O at 1.30 Å, where O had 1 O at 1.48 Å, and lies 0.5 Å off the site, and one O atom has moved 1.6 Å towards the defect's site.", "At a charge of 0, HSE06 leaves a force of 1.5 eV/Å, net of any in the perfect cell, on an atom, so that state might gain up to some tenths of an eV by relaxing.", "No run was made at a positive charge, since the search stops where PBEsol shows no level of the defect's own for more holes, so such a state isn't ruled out.", "HSE06 often makes so wide a gap too narrow, by a few tenths of an eV or, in the widest, by over 2 eV, so levels may lie further from one edge or both than is given, and one just inside the true gap may be missed.", "The remaining notes are on the crystal's structure and ground state.", "Learned potentials relaxed some other structures of this formula and put them higher, and DFT didn't calculate them, so one may still be lower."]}, "run_times": {"this_property": ["Our DFT code, r²SCAN single point (12 atoms, 5×5×5 k-mesh): 4 s on 4 vCPUs (AMD EPYC).", "Our DFT code, HSE06 single point with band energies, 2 runs (12 atoms, 5×5×5 k-mesh): 24 s (bands at 1 k-point) and 27 s (bands at 2 k-points) on 16 vCPUs.", "Our DFT code, r²SCAN single point with band energies (12 atoms, 250 k-points, bands at 4 k-points): 5 s on 4 vCPUs (AMD EPYC).", "Our DFT code, r²SCAN DFPT Γ-point phonons, permittivity and Born charges with their ground state (12 atoms, 5×5×5 k-mesh, further k-points of its own for the field's response): 15 s on 16 vCPUs (AMD EPYC).", "pydefect, finite-size charge corrections, 19 runs: 2 to 7 s each on 4 vCPUs (AMD EPYC), summing to 76 s.", "Its runs, timed or not, include those on the perfect crystal, and the semilocal search for the defect's structures."]}}